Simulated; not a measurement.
{"formula": "SbSBr", "space_group": "Pnma", "property": "effective masses", "method": {"name": "r²SCAN+rVV10 without spin–orbit coupling or phonons, as the bare bands' conductivity masses, averaged over each edge's carriers at 300 K", "program": "The DFT code and BoltzTraP2 26.3.1", "known_error": "In our tests against HSE06 with spin–orbit coupling, r²SCAN's mean masses were 8% off for the electrons of 12 semiconductors and 13% off for the holes of nine, which were mostly too light."}, "notes": ["A carrier's mass is the harmonic mean over directions.", "The distance to the next band is the least at one k-point, among the states within 0.1 eV of the edge.", "Spin–orbit coupling on its heavy atoms can change the masses markedly.", "Coordinates of k are in the reciprocal axes of the conventional cell.", "The remaining notes are on the crystal's structure and ground state.", "The gap in r²SCAN+rVV10 is typically 20 to 30% too narrow, by our tests."], "structure": {"cell": {"a": 8.332, "b": 3.948, "c": 9.774}, "sites": [["Sb", "4c", 0.1199, 0.25, 0.1331], ["S", "4c", 0.339, 0.25, 0.4531], ["Br", "4c", 0.0129, 0.25, 0.6762]], "relaxed_in": "r²SCAN+rVV10", "starting_structure": "a measured one from the Crystallography Open Database"}, "values": {"electron_mass_mₑ": 0.48, "electron_masses_by_direction_mₑ": {"along b": 0.26, "along c": 0.54, "along a": 1.8}, "electron_density_of_states_mass_mₑ": 1.5, "effective_density_of_conduction_states_at_300_K_per_cm3": 4.6e+19, "conduction_bottom_at": "near k = (0.25, 0, 0.33)", "distance_to_the_next_conduction_band_eV": 0.0, "hole_mass_mₑ": 1.1, "hole_masses_by_direction_mₑ": {"along c": 0.87, "along b": 0.94, "along a": 1.6}, "hole_density_of_states_mass_mₑ": 1.5, "effective_density_of_valence_states_at_300_K_per_cm3": 4.6e+19, "valence_top_at": "near k = (0, 0.22, 0)", "distance_to_the_next_valence_band_eV": 0.19}, "ground_state": {"method": "r²SCAN+rVV10", "program": "dft", "energy_above_hull_meV_per_atom": 0, "magnetic_order": "none"}, "run_times": {"this_property": ["r²SCAN+rVV10 single point with band energies, 6 runs (12 atoms, 36 k-points): from 5 s (bands at 40 k-points) to 15 s (bands at 320 k-points) on 16 vCPUs (AMD EPYC), summing to 68 s.", "r²SCAN+rVV10 single point with band energies (12 atoms, 36 k-points, bands at 2 k-points): 9 s on 4 vCPUs (AMD EPYC).", "BoltzTraP2, band interpolation and Boltzmann transport (12 atoms, 6 bands, 733 irreducible k-points): 13 s on 4 vCPUs (Intel Xeon).", "Together these used 20 vCPU-minutes."]}}